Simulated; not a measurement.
{"series": "on hydroxylated monoclinic HfO₂(001), with 7.6 bridging OH per nm²: MMe₃ binds at O–H and loses Me as CH₄", "what_changes": "the central atom M", "about": "These values are gathered from the members' own records, and the series may have further members that aren't given here. A pair of members is compared in the methods that have both. The methods disagree on it if two put it in opposite orders, each by more than any stated margin, and it's otherwise too close to tell if one is within that margin. Signs are counted likewise. A percentage is null where the mean size is within the margin. Agreement between methods doesn't show that they're right.", "quantities": [{"quantity": "the barrier from the lowest earlier minimum on the surface to the saddle, in eV", "methods_and_checks": ["Plane-wave PAW DFT on slabs in VASP 6.6.1, with no zero-point terms. A learned potential proposed the structures, r²SCAN+rVV10 converged them, and any other method is a single point on those. This sort of step missed our check against measurements. Against 4 measured apparent activation energies, of silanes with silica's OH and of water with Al–CH₃, with zero-point terms added, r²SCAN+rVV10 was off by 0.27 eV on average (31% of their mean size), and too low in 2. On the same structures the error was 0.26 eV (30%) in HSE06-D3(BJ), 0.28 eV (33%) in rev-vdW-DF2, 0.48 eV (56%) in RPBE. Of 5 differences over 0.3 eV between those cases, r²SCAN+rVV10 had the right sign in 3, and was off by 0.45 eV (55%) on average. One reference was measured in supercritical CO₂, and one is our slope through two measured rates. No barrier of a metal precursor, or on a nitride, was checked. As a rough test of energies, one molecule's ligand exchanges in r²SCAN+rVV10 released this share of a whole cycle's measured heat, which includes the film's condensation: 72% for Al₂O₃. These checks, and any counts of repeated searches, are from calculations in our DFT code, another code. On our DFT code's structures for 81 cases, VASP's barriers and energies differed from that code's by a mean 0.016 eV in r²SCAN+rVV10 (1.4% of their mean size), by 0.009 eV or less in HSE06-D3(BJ) and RPBE (under 1%), and by 0.031 eV in rev-vdW-DF2 (3%). In the 38 quickest of 64 cases that were repeated whole, r²SCAN+rVV10's values differed by a median 0.013 eV (1%). But three of those searches ended with another path or site, and had values up to fourfold, or 1.5 eV, apart. RPBE has no dispersion term, so can put a state that dispersion binds, as it does a large adsorbed molecule, far too high. The methods' agreement is therefore also counted without it."], "members": [{"member": "Al (monomer)", "r²SCAN+rVV10": 0.5, "HSE06-D3(BJ)": 0.54, "rev-vdW-DF2": 0.41, "RPBE": 0.29}, {"member": "Ga", "r²SCAN+rVV10": 0.61, "HSE06-D3(BJ)": 0.66, "rev-vdW-DF2": 0.53, "RPBE": 0.52}, {"member": "In", "r²SCAN+rVV10": 0.49, "HSE06-D3(BJ)": 0.59, "rev-vdW-DF2": 0.49, "RPBE": 0.58}], "agreement": {"margin": 0.03, "all methods but RPBE": {"on_each_member's_sign": {"agree": 3, "disagree": 0}, "on_each_pair's_order": {"agree": 2, "disagree": 0, "too_close_to_tell": 1}}, "all methods": {"on_each_member's_sign": {"agree": 3, "disagree": 0}, "on_each_pair's_order": {"agree": 1, "disagree": 1, "too_close_to_tell": 1}}, "HSE06-D3(BJ) against r²SCAN+rVV10": {"on_each_member's_sign": {"agree": 3, "disagree": 0}, "on_each_pair's_order": {"agree": 2, "disagree": 0, "too_close_to_tell": 1}, "mean_difference": 0.0633, "mean_absolute_difference_as_percent_of_the_mean_size": 11.9, "mean_absolute_difference_in_changes_between_members_as_percent_of_their_mean_size": 50.0}, "rev-vdW-DF2 against r²SCAN+rVV10": {"on_each_member's_sign": {"agree": 3, "disagree": 0}, "on_each_pair's_order": {"agree": 2, "disagree": 0, "too_close_to_tell": 1}, "mean_difference": -0.0567, "mean_absolute_difference_as_percent_of_the_mean_size": 10.6, "mean_absolute_difference_in_changes_between_members_as_percent_of_their_mean_size": 75.0}, "RPBE against r²SCAN+rVV10": {"on_each_member's_sign": {"agree": 3, "disagree": 0}, "on_each_pair's_order": {"agree": 1, "disagree": 1, "too_close_to_tell": 1}, "mean_difference": -0.07, "mean_absolute_difference_as_percent_of_the_mean_size": 24.4, "mean_absolute_difference_in_changes_between_members_as_percent_of_their_mean_size": 250.0}}}, {"quantity": "the largest rise on the whole way from the reactants to the products, any desorption included, in eV", "methods_and_checks": ["Plane-wave PAW DFT on slabs in VASP 6.6.1, with no zero-point terms. A learned potential proposed the structures, r²SCAN+rVV10 converged them, and any other method is a single point on those. This sort of step missed our check against measurements. Against 4 measured apparent activation energies, of silanes with silica's OH and of water with Al–CH₃, with zero-point terms added, r²SCAN+rVV10 was off by 0.27 eV on average (31% of their mean size), and too low in 2. On the same structures the error was 0.26 eV (30%) in HSE06-D3(BJ), 0.28 eV (33%) in rev-vdW-DF2, 0.48 eV (56%) in RPBE. Of 5 differences over 0.3 eV between those cases, r²SCAN+rVV10 had the right sign in 3, and was off by 0.45 eV (55%) on average. One reference was measured in supercritical CO₂, and one is our slope through two measured rates. No barrier of a metal precursor, or on a nitride, was checked. As a rough test of energies, one molecule's ligand exchanges in r²SCAN+rVV10 released this share of a whole cycle's measured heat, which includes the film's condensation: 72% for Al₂O₃. These checks, and any counts of repeated searches, are from calculations in our DFT code, another code. On our DFT code's structures for 81 cases, VASP's barriers and energies differed from that code's by a mean 0.016 eV in r²SCAN+rVV10 (1.4% of their mean size), by 0.009 eV or less in HSE06-D3(BJ) and RPBE (under 1%), and by 0.031 eV in rev-vdW-DF2 (3%). In the 38 quickest of 64 cases that were repeated whole, r²SCAN+rVV10's values differed by a median 0.013 eV (1%). But three of those searches ended with another path or site, and had values up to fourfold, or 1.5 eV, apart. RPBE has no dispersion term, so can put a state that dispersion binds, as it does a large adsorbed molecule, far too high. The methods' agreement is therefore also counted without it."], "members": [{"member": "Al (monomer)", "r²SCAN+rVV10": 0.5, "HSE06-D3(BJ)": 0.54, "rev-vdW-DF2": 0.41, "RPBE": 0.29}, {"member": "Ga", "r²SCAN+rVV10": 0.61, "HSE06-D3(BJ)": 0.66, "rev-vdW-DF2": 0.53, "RPBE": 0.77}, {"member": "In", "r²SCAN+rVV10": 0.49, "HSE06-D3(BJ)": 0.59, "rev-vdW-DF2": 0.49, "RPBE": 0.77}], "agreement": {"margin": 0.03, "all methods but RPBE": {"on_each_member's_sign": {"agree": 3, "disagree": 0}, "on_each_pair's_order": {"agree": 2, "disagree": 0, "too_close_to_tell": 1}}, "all methods": {"on_each_member's_sign": {"agree": 3, "disagree": 0}, "on_each_pair's_order": {"agree": 1, "disagree": 0, "too_close_to_tell": 2}}, "HSE06-D3(BJ) against r²SCAN+rVV10": {"on_each_member's_sign": {"agree": 3, "disagree": 0}, "on_each_pair's_order": {"agree": 2, "disagree": 0, "too_close_to_tell": 1}, "mean_difference": 0.0633, "mean_absolute_difference_as_percent_of_the_mean_size": 11.9, "mean_absolute_difference_in_changes_between_members_as_percent_of_their_mean_size": 50.0}, "rev-vdW-DF2 against r²SCAN+rVV10": {"on_each_member's_sign": {"agree": 3, "disagree": 0}, "on_each_pair's_order": {"agree": 2, "disagree": 0, "too_close_to_tell": 1}, "mean_difference": -0.0567, "mean_absolute_difference_as_percent_of_the_mean_size": 10.6, "mean_absolute_difference_in_changes_between_members_as_percent_of_their_mean_size": 75.0}, "RPBE against r²SCAN+rVV10": {"on_each_member's_sign": {"agree": 3, "disagree": 0}, "on_each_pair's_order": {"agree": 1, "disagree": 0, "too_close_to_tell": 2}, "mean_difference": 0.0767, "mean_absolute_difference_as_percent_of_the_mean_size": 40.6, "mean_absolute_difference_in_changes_between_members_as_percent_of_their_mean_size": 408.3}}}, {"quantity": "the saddle's energy from the gas, in eV", "methods_and_checks": ["Plane-wave PAW DFT on slabs in VASP 6.6.1, with no zero-point terms. A learned potential proposed the structures, r²SCAN+rVV10 converged them, and any other method is a single point on those. This sort of step missed our check against measurements. Against 4 measured apparent activation energies, of silanes with silica's OH and of water with Al–CH₃, with zero-point terms added, r²SCAN+rVV10 was off by 0.27 eV on average (31% of their mean size), and too low in 2. On the same structures the error was 0.26 eV (30%) in HSE06-D3(BJ), 0.28 eV (33%) in rev-vdW-DF2, 0.48 eV (56%) in RPBE. Of 5 differences over 0.3 eV between those cases, r²SCAN+rVV10 had the right sign in 3, and was off by 0.45 eV (55%) on average. One reference was measured in supercritical CO₂, and one is our slope through two measured rates. No barrier of a metal precursor, or on a nitride, was checked. As a rough test of energies, one molecule's ligand exchanges in r²SCAN+rVV10 released this share of a whole cycle's measured heat, which includes the film's condensation: 72% for Al₂O₃. These checks, and any counts of repeated searches, are from calculations in our DFT code, another code. On our DFT code's structures for 81 cases, VASP's barriers and energies differed from that code's by a mean 0.016 eV in r²SCAN+rVV10 (1.4% of their mean size), by 0.009 eV or less in HSE06-D3(BJ) and RPBE (under 1%), and by 0.031 eV in rev-vdW-DF2 (3%). In the 38 quickest of 64 cases that were repeated whole, r²SCAN+rVV10's values differed by a median 0.013 eV (1%). But three of those searches ended with another path or site, and had values up to fourfold, or 1.5 eV, apart. RPBE has no dispersion term, so can put a state that dispersion binds, as it does a large adsorbed molecule, far too high. The methods' agreement is therefore also counted without it."], "members": [{"member": "Al (monomer)", "r²SCAN+rVV10": -1.36, "HSE06-D3(BJ)": -1.36, "rev-vdW-DF2": -1.13, "RPBE": 0.04}, {"member": "Ga", "r²SCAN+rVV10": -0.6, "HSE06-D3(BJ)": -0.58, "rev-vdW-DF2": -0.4, "RPBE": 0.77}, {"member": "In", "r²SCAN+rVV10": -0.71, "HSE06-D3(BJ)": -0.69, "rev-vdW-DF2": -0.47, "RPBE": 0.77}], "agreement": {"margin": 0.03, "all methods but RPBE": {"on_each_member's_sign": {"agree": 3, "disagree": 0}, "on_each_pair's_order": {"agree": 3, "disagree": 0}}, "all methods": {"on_each_member's_sign": {"agree": 0, "disagree": 3}, "on_each_pair's_order": {"agree": 2, "disagree": 0, "too_close_to_tell": 1}}, "HSE06-D3(BJ) against r²SCAN+rVV10": {"on_each_member's_sign": {"agree": 3, "disagree": 0}, "on_each_pair's_order": {"agree": 3, "disagree": 0}, "mean_difference": 0.0133, "mean_absolute_difference_as_percent_of_the_mean_size": 1.5, "mean_absolute_difference_in_changes_between_members_as_percent_of_their_mean_size": 2.6}, "rev-vdW-DF2 against r²SCAN+rVV10": {"on_each_member's_sign": {"agree": 3, "disagree": 0}, "on_each_pair's_order": {"agree": 3, "disagree": 0}, "mean_difference": 0.223, "mean_absolute_difference_as_percent_of_the_mean_size": 25.1, "mean_absolute_difference_in_changes_between_members_as_percent_of_their_mean_size": 5.3}, "RPBE against r²SCAN+rVV10": {"on_each_member's_sign": {"agree": 0, "disagree": 3}, "on_each_pair's_order": {"agree": 2, "disagree": 0, "too_close_to_tell": 1}, "mean_difference": 1.42, "mean_absolute_difference_as_percent_of_the_mean_size": 159.2, "mean_absolute_difference_in_changes_between_members_as_percent_of_their_mean_size": 14.5}}}, {"quantity": "the adsorption energy, in eV", "methods_and_checks": ["Plane-wave PAW DFT on slabs in VASP 6.6.1, with no zero-point terms. A learned potential proposed the structures, r²SCAN+rVV10 converged them, and any other method is a single point on those. This sort of step missed our check against measurements. Against 4 measured apparent activation energies, of silanes with silica's OH and of water with Al–CH₃, with zero-point terms added, r²SCAN+rVV10 was off by 0.27 eV on average (31% of their mean size), and too low in 2. On the same structures the error was 0.26 eV (30%) in HSE06-D3(BJ), 0.28 eV (33%) in rev-vdW-DF2, 0.48 eV (56%) in RPBE. Of 5 differences over 0.3 eV between those cases, r²SCAN+rVV10 had the right sign in 3, and was off by 0.45 eV (55%) on average. One reference was measured in supercritical CO₂, and one is our slope through two measured rates. No barrier of a metal precursor, or on a nitride, was checked. As a rough test of energies, one molecule's ligand exchanges in r²SCAN+rVV10 released this share of a whole cycle's measured heat, which includes the film's condensation: 72% for Al₂O₃. These checks, and any counts of repeated searches, are from calculations in our DFT code, another code. On our DFT code's structures for 81 cases, VASP's barriers and energies differed from that code's by a mean 0.016 eV in r²SCAN+rVV10 (1.4% of their mean size), by 0.009 eV or less in HSE06-D3(BJ) and RPBE (under 1%), and by 0.031 eV in rev-vdW-DF2 (3%). In the 38 quickest of 64 cases that were repeated whole, r²SCAN+rVV10's values differed by a median 0.013 eV (1%). But three of those searches ended with another path or site, and had values up to fourfold, or 1.5 eV, apart. RPBE has no dispersion term, so can put a state that dispersion binds, as it does a large adsorbed molecule, far too high. The methods' agreement is therefore also counted without it."], "members": [{"member": "Al (monomer)", "r²SCAN+rVV10": -1.86, "HSE06-D3(BJ)": -1.9, "rev-vdW-DF2": -1.53, "RPBE": -0.25}, {"member": "Ga", "r²SCAN+rVV10": -1.21, "HSE06-D3(BJ)": -1.25, "rev-vdW-DF2": -0.93, "RPBE": 0.25}, {"member": "In", "r²SCAN+rVV10": -1.2, "HSE06-D3(BJ)": -1.28, "rev-vdW-DF2": -0.96, "RPBE": 0.19}], "agreement": {"margin": 0.03, "all methods but RPBE": {"on_each_member's_sign": {"agree": 3, "disagree": 0}, "on_each_pair's_order": {"agree": 2, "disagree": 0, "too_close_to_tell": 1}}, "all methods": {"on_each_member's_sign": {"agree": 1, "disagree": 2}, "on_each_pair's_order": {"agree": 2, "disagree": 0, "too_close_to_tell": 1}}, "HSE06-D3(BJ) against r²SCAN+rVV10": {"on_each_member's_sign": {"agree": 3, "disagree": 0}, "on_each_pair's_order": {"agree": 2, "disagree": 0, "too_close_to_tell": 1}, "mean_difference": -0.0533, "mean_absolute_difference_as_percent_of_the_mean_size": 3.7, "mean_absolute_difference_in_changes_between_members_as_percent_of_their_mean_size": 6.1}, "rev-vdW-DF2 against r²SCAN+rVV10": {"on_each_member's_sign": {"agree": 3, "disagree": 0}, "on_each_pair's_order": {"agree": 2, "disagree": 0, "too_close_to_tell": 1}, "mean_difference": 0.283, "mean_absolute_difference_as_percent_of_the_mean_size": 19.9, "mean_absolute_difference_in_changes_between_members_as_percent_of_their_mean_size": 13.6}, "RPBE against r²SCAN+rVV10": {"on_each_member's_sign": {"agree": 1, "disagree": 2}, "on_each_pair's_order": {"agree": 2, "disagree": 0, "too_close_to_tell": 1}, "mean_difference": 1.49, "mean_absolute_difference_as_percent_of_the_mean_size": 104.4, "mean_absolute_difference_in_changes_between_members_as_percent_of_their_mean_size": 33.3}}}, {"quantity": "the reaction energy, in eV", "methods_and_checks": ["Plane-wave PAW DFT on slabs in VASP 6.6.1, with no zero-point terms. A learned potential proposed the structures, r²SCAN+rVV10 converged them, and any other method is a single point on those. This sort of step missed our check against measurements. Against 4 measured apparent activation energies, of silanes with silica's OH and of water with Al–CH₃, with zero-point terms added, r²SCAN+rVV10 was off by 0.27 eV on average (31% of their mean size), and too low in 2. On the same structures the error was 0.26 eV (30%) in HSE06-D3(BJ), 0.28 eV (33%) in rev-vdW-DF2, 0.48 eV (56%) in RPBE. Of 5 differences over 0.3 eV between those cases, r²SCAN+rVV10 had the right sign in 3, and was off by 0.45 eV (55%) on average. One reference was measured in supercritical CO₂, and one is our slope through two measured rates. No barrier of a metal precursor, or on a nitride, was checked. As a rough test of energies, one molecule's ligand exchanges in r²SCAN+rVV10 released this share of a whole cycle's measured heat, which includes the film's condensation: 72% for Al₂O₃. These checks, and any counts of repeated searches, are from calculations in our DFT code, another code. On our DFT code's structures for 81 cases, VASP's barriers and energies differed from that code's by a mean 0.016 eV in r²SCAN+rVV10 (1.4% of their mean size), by 0.009 eV or less in HSE06-D3(BJ) and RPBE (under 1%), and by 0.031 eV in rev-vdW-DF2 (3%). In the 38 quickest of 64 cases that were repeated whole, r²SCAN+rVV10's values differed by a median 0.013 eV (1%). But three of those searches ended with another path or site, and had values up to fourfold, or 1.5 eV, apart. RPBE has no dispersion term, so can put a state that dispersion binds, as it does a large adsorbed molecule, far too high. The methods' agreement is therefore also counted without it."], "members": [{"member": "Al (monomer)", "r²SCAN+rVV10": -3.35, "HSE06-D3(BJ)": -3.31, "rev-vdW-DF2": -3.03, "RPBE": -2.04}, {"member": "Ga", "r²SCAN+rVV10": -2.12, "HSE06-D3(BJ)": -2.14, "rev-vdW-DF2": -1.92, "RPBE": -1.18}, {"member": "In", "r²SCAN+rVV10": -2.2, "HSE06-D3(BJ)": -2.15, "rev-vdW-DF2": -1.93, "RPBE": -1.05}], "agreement": {"margin": 0.03, "all methods but RPBE": {"on_each_member's_sign": {"agree": 3, "disagree": 0}, "on_each_pair's_order": {"agree": 2, "disagree": 0, "too_close_to_tell": 1}}, "all methods": {"on_each_member's_sign": {"agree": 3, "disagree": 0}, "on_each_pair's_order": {"agree": 2, "disagree": 1}}, "HSE06-D3(BJ) against r²SCAN+rVV10": {"on_each_member's_sign": {"agree": 3, "disagree": 0}, "on_each_pair's_order": {"agree": 2, "disagree": 0, "too_close_to_tell": 1}, "mean_difference": 0.0233, "mean_absolute_difference_as_percent_of_the_mean_size": 1.4, "mean_absolute_difference_in_changes_between_members_as_percent_of_their_mean_size": 5.7}, "rev-vdW-DF2 against r²SCAN+rVV10": {"on_each_member's_sign": {"agree": 3, "disagree": 0}, "on_each_pair's_order": {"agree": 2, "disagree": 0, "too_close_to_tell": 1}, "mean_difference": 0.263, "mean_absolute_difference_as_percent_of_the_mean_size": 10.3, "mean_absolute_difference_in_changes_between_members_as_percent_of_their_mean_size": 9.8}, "RPBE against r²SCAN+rVV10": {"on_each_member's_sign": {"agree": 3, "disagree": 0}, "on_each_pair's_order": {"agree": 2, "disagree": 1}, "mean_difference": 1.13, "mean_absolute_difference_as_percent_of_the_mean_size": 44.3, "mean_absolute_difference_in_changes_between_members_as_percent_of_their_mean_size": 30.1}}}]}